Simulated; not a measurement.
{"formula": "Bi2Sn2Te2S3", "space_group": "P-3m1", "property": "spin–orbit splittings at the band edges", "method": {"name": "r²SCAN with spin–orbit coupling", "program": "dft", "known_error": "In our tests on 11 semiconductors with no atom heavier than tellurium, r²SCAN's split-off energies were typically 5% under the measured ones (in Carrier and Wei, arXiv:cond-mat/0403409), while its gaps are usually too narrow, and its spin splittings have had only one test against measurement (Sakano et al., arXiv:1205.3005)."}, "notes": ["The bands, and so the gap, were made self-consistent with spin–orbit coupling, with no atom moved.", "The crystal has an inversion, which with time reversal keeps every level twofold, so no band's spins are split.", "Coordinates of k are in the reciprocal axes of the conventional cell.", "The remaining notes are on the crystal's structure and ground state.", "The ground state's two gaps alone don't show whether spin–orbit coupling has inverted the bands.", "Without spin–orbit coupling, the gap in r²SCAN+rVV10 of a compound of Pb, Bi or Po can be far wider than the real one, as it is in PbTe and Bi₂Te₃.", "With spin–orbit coupling a gap in r²SCAN+rVV10 is usually too narrow, unless the bands are inverted, so it needn't be nearer the real one than the gap without."], "caution": "Some of these results are doubtful; see the notes after them.", "values": {"r²SCAN_gap_without_the_coupling_eV": 0.25, "r²SCAN_gap_with_the_coupling_eV": 0.08, "valence_top_at": "near k = (0, 0.38, 0.35)", "conduction_bottom_at": "Γ", "valence_spin_splitting_meV": 0, "valence_spin_splitting_coefficient_α_eV_Å": 0, "conduction_spin_splitting_meV": 0, "conduction_spin_splitting_coefficient_α_eV_Å": 0}, "structure": {"cell": {"a": 4.193, "c": 16.81}, "sites": [["Bi", "2c", 0, 0, 0.2983], ["Sn", "2d", "1/3", "2/3", 0.0969], ["Te", "2d", "1/3", "2/3", 0.4055], ["S", "1a", 0, 0, 0], ["S", "2d", "1/3", "2/3", 0.8081]], "relaxed_in": "r²SCAN+rVV10", "starting_structure": "a calculated one, made by putting other elements into a structure from the Materials Project or the Crystallography Open Database and relaxing it with the learned potential PET-OMat"}, "ground_state": {"method": "r²SCAN+rVV10", "program": "dft", "energy_above_hull_meV_per_atom": 45, "magnetic_order": "none"}, "notes_on_the_results": {"notes": ["In so narrow a gap the coupling may have inverted the bands, which this calculation doesn't check.", "Without the coupling, neither edge is a threefold level that lies clear of the other bands, so no split-off energy is given.", "The remaining notes are on the crystal's structure and ground state.", "The crystal's relaxation moved far from the starting structure."]}, "run_times": {"this_property": ["r²SCAN single point, 2 runs (9 atoms): 7 s (36 k-points) and 13 s (225 k-points) on 4 vCPUs (AMD EPYC).", "r²SCAN single point with band energies (9 atoms, 144 k-points, bands at 95 k-points): 8 s on 16 vCPUs (AMD EPYC).", "r²SCAN single point with band energies, 2 runs (9 atoms, 144 k-points, bands at 4 k-points): 10 to 11 s each on 4 vCPUs (AMD EPYC).", "r²SCAN+SOC single point with band energies (9 atoms, 98 k-points, with a search for the band edges over many further k-points): 15 s on 16 vCPUs (AMD EPYC).", "Together these used 8.9 vCPU-minutes."]}}